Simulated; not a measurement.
{"formula": "La2Ir3AuSn4", "space_group": "P-4m2", "property": "relaxed structure and formation energy", "method": {"name": "r²SCAN", "program": "dft", "known_error": "On alloys and other crystals with few anions or none in our tests, it missed measured formation enthalpies by 0.05 eV per atom and volumes by 1.5% on average. Its competing phases and elements may have used any of our builds. Put on one zero, their energies agreed within 0.13 meV per atom in nine of ten, but about one magnetic run in fifty ended in another state."}, "notes": ["A learned potential took the relaxation's first steps, and DFT finished it. No distortion of lower symmetry was looked for, except any that an order of spins or orbitals brings, so the crystal may be unstable against one.", "The values with spin–orbit coupling rest on a further run, with no atom moved. All the others leave it out.", "The hull is built from a list of measured and predicted phases of these elements, in the same method. Most of those were relaxed by a learned potential and then loosely by DFT, which in a few left the potential's cell as it was.", "In our tests the cohesive energies of 22 transition metals missed by 0.4 eV per atom on average, and a compound carries its elements' errors in proportion.", "The states at the Fermi level are averaged over about 0.1 eV.", "A label such as Ir1 counts that element's sites, in the structure's order.", "The formation energy is relative to double hcp La, fcc Ir, fcc Au and grey Sn.", "Our list of phases has no other structure of this formula, so none was compared.", "r²SCAN puts grey tin, the reference for Sn, about 0.1 eV per atom too far below white tin, the metal (against the real difference in Mehl et al., arXiv:2010.07168). So a metal's formation energy can be about 0.1 eV too high for each Sn atom, as our fit to measured intermetallics also finds, with a wide scatter. That changes its energy above the hull only where elemental Sn is a competing phase."], "structure": {"cell": {"a": 4.578, "c": 10.762}, "sites": [["La", "2g", 0, 0.5, 0.254], ["Ir", "1a", 0, 0, 0], ["Ir", "2g", 0, 0.5, 0.6273], ["Au", "1b", 0.5, 0.5, 0], ["Sn", "1c", 0.5, 0.5, 0.5], ["Sn", "1d", 0, 0, 0.5], ["Sn", "2g", 0, 0.5, 0.8665]], "relaxed_in": "r²SCAN", "before_relaxation": {"source": "a calculated one from the Alexandria database", "space_group": "P-4m2", "cell": {"a": 4.602, "c": 10.838}, "sites": [["La", "2g", 0, 0.5, 0.2551], ["Ir", "1a", 0, 0, 0], ["Ir", "2g", 0, 0.5, 0.6278], ["Au", "1b", 0.5, 0.5, 0], ["Sn", "1c", 0.5, 0.5, 0.5], ["Sn", "1d", 0, 0, 0.5], ["Sn", "2g", 0, 0.5, 0.8664]]}}, "values": {"formation_energy_eV_per_atom": -0.651, "energy_above_hull_meV_per_atom": 47, "cohesive_energy_eV_per_atom": 5.22, "band_gap_eV": 0.0, "states_at_fermi_level_per_eV_per_atom": 0.55, "unenhanced_sommerfeld_coefficient_mJ_per_K2_per_mol_of_atoms": 1.29, "density_g_per_cm3": 11.24, "volume_Å3_per_atom": 22.55, "magnetic_order": "none", "formation_energy_with_spin_orbit_eV_per_atom": -0.645, "band_gap_with_spin_orbit_eV": 0.0, "states_at_fermi_level_with_spin_orbit_per_eV_per_atom": 0.58, "dimensions_of_bonding": 3, "is_polar": false, "nearest_neighbours_Å": {"Ir–Sn": 2.57, "Au–Sn": 2.7, "La–Ir": 3.48}, "neighbours": {"La": "6 Ir (4 at 3.48 and 2 at 3.57 Å), 8 Sn (4 at 3.49 and 4 at 3.50 Å) and 2 Au at 3.57 Å [1 more Sn at 4.17 Å]", "Ir1": "4 Sn at 2.70 Å, 4 Au at 3.24 Å and 4 La at 3.57 Å", "Ir2": "5 Sn (1 at 2.57 and 4 at 2.67 Å) and 4 La at 3.48 Å", "Au": "4 Sn at 2.70 Å, 4 Ir at 3.24 Å and 4 La at 3.57 Å", "Sn1 and Sn2": "4 Ir at 2.67 Å, 4 Sn at 3.24 Å and 4 La at 3.50 Å [distorted cuboctahedron]", "Sn3": "3 Ir (1 at 2.57 and 2 at 2.70 Å), 2 Au at 2.70 Å and 4 La at 3.49 Å [1 more La at 4.17 Å]"}, "lowest_mixture_of_other_formulas": [{"formula": "LaIr2Sn2", "space_group": "P4/nmm", "share_of_atoms": 0.5, "formation_energy_eV_per_atom": -0.68, "structure_is_by_analogy": true}, {"formula": "LaIrAuSn2", "space_group": "P2_1/m", "share_of_atoms": 0.5, "formation_energy_eV_per_atom": -0.717, "structure_is_from": "OQMD"}], "energy_above_that_mixture_meV_per_atom": 47}, "notes_on_the_results": {"notes": ["Weak moments appear on a coarse mesh of k-points, but the finest leaves only a net 0.05 μB in its cell of 10 atoms, which counts as a trace."]}, "run_times": {"relaxation_and_ground_state": ["The learned potential PET-MAD, first guess at the structure, which DFT may not use (10 atoms): 10 s on 4 vCPUs (Intel Xeon).", "r²SCAN single point, 7 runs: from 14 s (10 atoms, 144 k-points, light settings) to 95 s (20 atoms, 72 k-points, spin-polarised, light settings) on 4 vCPUs (AMD EPYC), summing to 4.3 min.", "r²SCAN single point, 2 runs (spin-polarised): 29 s (10 atoms, 384 k-points) and 53 s (20 atoms, 72 k-points, light settings) on 16 vCPUs (AMD EPYC).", "r²SCAN relaxation (10 atoms, 192 k-points, spin-polarised, 7 steps): 46 s on 16 vCPUs (AMD EPYC).", "r²SCAN single point with band energies (10 atoms, 196 k-points, bands at 121 k-points): 16 s on 16 vCPUs (AMD EPYC).", "r²SCAN single point with density of states (10 atoms, 147 k-points, 1,176-point k-mesh for the density of states): 13 s on 16 vCPUs (AMD EPYC).", "r²SCAN+SOC single point with density of states (10 atoms, 147 k-points, 1,176-point k-mesh for the density of states): 44 s on 16 vCPUs (AMD EPYC).", "Together these used 71 vCPU-minutes."]}}